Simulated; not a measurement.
{"series": "Guests making the same hops into vacancies of amorphous WSi₂, in which only the guest changes", "guest": "Bi", "host": "amorphous WSi₂", "what": "One Bi atom on a site of W, hopping into a vacancy of that site's element beside it. A real glass needn't diffuse by vacancies, which can close up, above all when it's warm.", "method": "Plane-wave PAW DFT in our DFT code, in neutral cells at the host's own lattice, with a Gaussian smearing of 0.1 eV and no vibrational terms. r²SCAN relaxed the atoms to about 0.025 eV/Å, and ran climbing-image elastic bands to 0.06, at the one k-point (¼, ¼, ¼) and without the program's default test that a top has only one unstable direction. Its energies are single points with a search for lower electronic states, on a shifted 2×2×2 mesh, with a smooth cutoff centred on 510 eV, and are extrapolated to no smearing. PBEsol and RPBE have the same structures, scaled to the host's volume in that functional, with no relaxation or search of their own, so a very low barrier can come out negative. They start from r²SCAN's state, or for a foreign guest from V to Ni afresh, with a moment on it.", "search": "The learned potential PET-MAD-S 1.6 tried 24 random vacancies, each with up to three of its nearest like atoms. 23 stayed open at both ends of a hop with a barrier, and each took its easiest such hop. r²SCAN ran 12 of them for the host's own atom, and these are among those that it confirmed. So they aren't a fair sample of all its sites, and probably favour that atom over a guest. A guest starts from that atom's band. The potential also relaxed three bowed paths for it, and r²SCAN ran the lowest that went another way, if that was about as low. Other neighbours' hops, and the vacancy's way back round the guest, weren't tried.", "definitions": "The substitution energy is that of exchanging a host atom for the guest, with both elements as reservoirs. It and the binding count from any lower state to which the host relaxed once its atom was put back (host_settled_by_eV). A vacancy's formation energy is against its own element too. The binding is positive where the guest makes the vacancy cheaper to form. The barrier is the path's top over its start. The activation over the host's own atom is the guest's barrier, less that atom's on the same hop and less the binding. An element's reference is its crystal, relaxed in each functional: rhombohedral Bi; body-centred cubic W. A rate is (kT/h) exp(−barrier/kT), with that prefactor assumed, for a guest that is already at the start. It ignores the hop back, and so is no rate of diffusion. Neighbours lie within 0.45 Å of the sum of the two covalent radii. Charges and volumes are Bader's, and are null where the program warned of unstable basins at or beside the guest, and for Be, whose charges proved erratic. Moments are Hirshfeld's, and in a host that is otherwise no magnet a small one on the cell alone may be an artefact. atoms_near lists those within 3.6 Å of the guest, by their x, y and z from it in Å. band is at the one k-point, and gives each image's distance of the guest from its start in Å, and its energy in eV. Of the other bands, an unfinished one was usually stopped as too high, so its top is no saddle, and one to no well ends under 0.05 eV below its top. band's_warnings are the program's own codes. estimated_change_at_a_relaxed_volume_eV comes from the pressures and the bulk modulus, and isn't included in any value.", "lab_check": "This sort of host hasn't been checked. In metallic glasses, changes between guests in the main method's mean activation over the host's own atom missed those in measured activation energies of diffusion by 105% of their size.", "known_errors": "Sites differ, and one guest's barriers in one host scatter by a median 60% of their mean. A missed path leaves a barrier too high. Twice as many bowed paths from another seed moved 48 barriers by a mean of 0.000 eV (0.0% of their mean size). Going from the one k-point to the mesh moved 1309 barriers of voids and vacancies by a mean of 0.05 eV (5% of their mean size), and a 3×3×3 mesh then moved 16 voids' barriers by a mean of 0.02 eV (1% of their mean size). VASP's r²SCAN, on the same structures, differed from 23 barriers by a mean of 0.005 eV (0.5% of their mean size). The test of a top's order left 13 voids' barriers unchanged, 12 of them in metallic glasses. Three more, in trial cells of nitrides, gave no comparison, as the repeat found a lower start. No larger cell was tried.", "the_host": {"cells": "3 periodic cells with no surface, chosen from four or five for a low energy and no strong Bragg peak, though so small a cell can be partly ordered or demixed. Learned potentials quenched them from the melt (NEP89, under 1 GPa, at about 2 and 10 K/ps). The learned PET-MAD-S 1.6 annealed each briefly and kept whichever of 580 or more local disturbances, swaps of unlike atoms among them, lowered it, and r²SCAN relaxed it to about zero stress. Such a glass can still settle further, and a deposited film can be more porous, less pure or crystalline.", "atoms_in_a_cell": {"Si": 72, "W": 36}, "in_r²SCAN_without_spin": {"density_g_cm3": 9.02, "one_cell's_rough_bulk_modulus_GPa": 180, "states_at_the_Fermi_level_per_eV_and_atom": 0.32, "mean_Bader_charges_e": {"Si": -0.1, "W": 0.2}}}, "over_the_hops": {"on_W_sites": {"substitution_energy_eV": {"count": 4, "mean": {"r²SCAN": 3.97, "PBEsol": 3.62, "RPBE": 3.64}, "r²SCAN's_range": [2.67, 4.58], "r²SCAN's_standard_error": 0.44, "methods'_agreement_beyond_0.05_eV": {"on_each_member's_sign": {"agree": 4, "disagree": 0}, "on_each_pair's_order": {"agree": 6, "disagree": 0}}}, "activation_over_the_host's_own_atom_eV": {"count": 3, "mean": {"r²SCAN": -2.67, "PBEsol": -2.59, "RPBE": -2.51}, "r²SCAN's_range": [-1.93], "r²SCAN's_standard_error": 0.37, "methods'_agreement_beyond_0.05_eV": {"on_each_member's_sign": {"agree": 3, "disagree": 0}, "on_each_pair's_order": {"agree": 2, "disagree": 0, "too_close_to_tell": 1}}}}}, "hops": [{"hop": 1, "cell": 1, "between_sites_of": "W", "no_binding": "Beside the vacancy the guest led to an arrangement that is lower for the host's own atom too, and that gain would count as binding.", "substitution_energy_eV": {"r²SCAN": 4.58, "PBEsol": 4.4, "RPBE": 4.24}, "barrier_of_the_host's_own_atom_eV": {"r²SCAN": 3.1, "PBEsol": 2.87, "RPBE": 2.85}, "vacancy's_formation_energy_with_no_guest_eV": {"PBEsol": 0.67, "RPBE": 0.39}, "in_r²SCAN": {"with_no_vacancy": {"distance_from_the_site_Å": 0.6, "neighbours": {"Si": {"count": 7, "shortest_Å": 2.65, "mean_Å": 2.79}, "W": {"count": 2, "shortest_Å": 3.16, "mean_Å": 3.34}}, "charge_e": 0.21, "volume_Å³": 21.5, "moment_μB": 0.0}, "at_the_start": {"neighbours": {"Si": {"count": 8, "shortest_Å": 2.65, "mean_Å": 2.85}}, "charge_e": 0.21, "volume_Å³": 23.2, "moment_μB": 0.0, "atoms_near": "Si 2.20 0.91 1.16; Si -1.59 1.54 1.57; Si 0.66 2.26 -1.50; Si -0.45 0.24 -2.83; Si -1.69 -1.42 1.86; Si -2.64 0.44 -1.15; Si 1.11 -2.59 1.00; Si -0.70 -2.77 -0.93; Si 2.59 0.63 -1.81"}, "at_the_top": {"neighbours": {"Si": {"count": 7, "shortest_Å": 2.63, "mean_Å": 2.8}}, "charge_e": 0.28, "volume_Å³": 22.0, "moment_μB": 0.0, "atoms_near": "Si 1.85 1.29 1.36; Si -1.23 -2.36 -0.68; Si -1.48 2.06 1.10; Si 0.38 -0.55 2.70; Si -1.00 0.63 -2.56; Si 0.30 2.60 -1.23; Si 2.30 0.99 -1.58; Si -2.11 -1.02 1.96; Si -2.93 0.77 -1.01; Si 0.33 -1.24 -3.18; Si 2.91 -1.54 1.33"}, "moving_most_across_the_top": "Si, 2.8 Å from the guest", "at_the_end": {"neighbours": {"Si": {"count": 5, "shortest_Å": 2.57, "mean_Å": 2.81}, "W": {"count": 1, "shortest_Å": 2.98, "mean_Å": 2.98}}, "charge_e": 0.04, "volume_Å³": 23.7, "moment_μB": 0.0}, "jump_Å": 2.76, "neighbours_left_behind": 7, "other_atoms_that_moved_over_1_Å": ["Si 2.2", "Si 1.6", "Si 1.4", "Si 1.2", "Si 1.1"], "band": [[0.0, 0.0], [0.1, 0.91], [0.1, 0.9], [0.1, 0.68], [0.5, 1.07], [0.9, 0.79], [1.5, 0.37], [2.1, 0.24], [2.3, -0.11], [2.4, 0.39], [2.8, -0.17]], "moved_with_spin": false, "rise_in_the_cell's_pressure_from_start_to_top_GPa": -0.59, "estimated_change_at_a_relaxed_volume_eV": {"barrier": 0.07}}}, {"hop": 2, "cell": 1, "between_sites_of": "W", "doubts": ["Some of these results are doubtful; see the notes after them."], "substitution_energy_eV": {"r²SCAN": 4.48, "PBEsol": 3.99, "RPBE": 4.03}, "barrier_of_the_host's_own_atom_eV": {"r²SCAN": 2.32, "PBEsol": 2.43, "RPBE": 2.23}, "vacancy's_formation_energy_with_no_guest_eV": {"r²SCAN": 2.34, "PBEsol": 2.19, "RPBE": 1.98}, "in_r²SCAN": {"with_no_vacancy": {"distance_from_the_site_Å": 0.5, "neighbours": {"Si": {"count": 7, "shortest_Å": 2.73, "mean_Å": 2.86}, "W": {"count": 5, "shortest_Å": 2.71, "mean_Å": 3.02}}, "charge_e": 0.17, "volume_Å³": 19.4, "moment_μB": 0.0}, "at_the_start": {"neighbours": {"Si": {"count": 5, "shortest_Å": 2.72, "mean_Å": 2.85}, "W": {"count": 4, "shortest_Å": 2.82, "mean_Å": 3.05}}, "charge_e": 0.21, "volume_Å³": 21.6, "moment_μB": 0.0}, "at_the_top": {"neighbours": {"Si": {"count": 4, "shortest_Å": 2.68, "mean_Å": 2.81}, "W": {"count": 4, "shortest_Å": 2.77, "mean_Å": 3.08}}, "charge_e": 0.22, "volume_Å³": 22.8, "moment_μB": 0.0}, "moving_most_across_the_top": "Si, 2.7 Å from the guest", "at_the_end": {"neighbours": {"Si": {"count": 5, "shortest_Å": 2.81, "mean_Å": 2.86}, "W": {"count": 1, "shortest_Å": 3.04, "mean_Å": 3.04}}, "charge_e": 0.26, "volume_Å³": 22.6, "moment_μB": 0.0}, "jump_Å": 2.34, "neighbours_left_behind": 5, "other_atoms_that_moved_over_1_Å": ["Si 1.1"], "band": [[0.0, 0.0], [0.1, 0.03], [0.1, 0.19], [0.3], [0.3, -0.46], [0.9, -0.81], [1.4, -0.79], [2.2, -1.08], [2.2, -0.62], [2.3, -0.7], [2.3, -0.67]], "band's_warnings": ["neb_end_point"], "other_bands'_tops_eV": ["0.33"], "moved_with_spin": false, "rise_in_the_cell's_pressure_from_start_to_top_GPa": -0.17, "estimated_change_at_a_relaxed_volume_eV": {"barrier": 0.02}}, "notes_on_the_results": {"doubts": ["Between its ends the band dips 0.4 eV below both, so the barrier isn't that of leaving the lowest state on the way.", "At the start, a host atom lies over 1 Å from its place in the hop of the host's own atom.", "At the end, a host atom lies over 1 Å from its place in the hop of the host's own atom."]}}, {"hop": 3, "cell": 2, "between_sites_of": "W", "doubts": ["Some of these results are doubtful; see the notes after them."], "substitution_energy_eV": {"r²SCAN": 2.67, "PBEsol": 2.48, "RPBE": 2.55}, "activation_over_the_host's_own_atom_eV": {"r²SCAN": -1.93, "PBEsol": -2.25, "RPBE": -2.02}, "barrier_of_the_host's_own_atom_eV": {"r²SCAN": 1.42, "PBEsol": 1.6, "RPBE": 1.46}, "vacancy's_formation_energy_with_no_guest_eV": {"PBEsol": 1.51, "RPBE": 1.26}, "in_r²SCAN": {"with_no_vacancy": {"distance_from_the_site_Å": 0.7, "neighbours": {"Si": {"count": 6, "shortest_Å": 2.75, "mean_Å": 2.85}, "W": {"count": 3, "shortest_Å": 2.75, "mean_Å": 2.92}}, "charge_e": 0.2, "volume_Å³": 21.5, "moment_μB": 0.0}, "at_the_start": {"neighbours": {"Si": {"count": 6, "shortest_Å": 2.81, "mean_Å": 2.89}, "W": {"count": 3, "shortest_Å": 3.06, "mean_Å": 3.21}}, "charge_e": 0.39, "volume_Å³": 23.3, "moment_μB": 0.0, "atoms_near": "Si 0.61 0.59 -2.68; Si -2.70 0.64 -0.50; Si -1.03 -2.49 0.87; Si -0.57 0.25 2.83; Si -1.09 2.67 0.56; Si 2.74 0.63 1.16; W 0.99 2.23 1.85; W -2.69 -0.60 1.66; W -1.82 -0.14 -2.83; W -2.80 -1.94 -1.04"}, "at_the_top": {"neighbours": {"Si": {"count": 2, "shortest_Å": 2.92, "mean_Å": 2.92}, "W": {"count": 3, "shortest_Å": 2.9, "mean_Å": 3.05}}, "charge_e": 0.32, "volume_Å³": 24.7, "moment_μB": 0.0}, "moving_most_across_the_top": "Si, 3.8 Å from the guest", "at_the_end": {"neighbours": {"Si": {"count": 2, "shortest_Å": 2.94, "mean_Å": 2.96}, "W": {"count": 3, "shortest_Å": 2.94, "mean_Å": 3.15}}, "charge_e": 0.3, "volume_Å³": 25.2, "moment_μB": 0.0}, "jump_Å": 1.43, "neighbours_left_behind": 7, "other_atoms_that_moved_over_1_Å": ["Si 1.1"], "band": [[0.0, 0.0], [0.3, 0.34], [0.9, -0.13], [1.0, 0.06], [1.1, 0.28], [1.2, 0.2], [1.3], [1.4, 0.44], [1.4, 0.47]], "band's_warnings": ["neb_end_point"], "other_bands'_tops_eV": ["0.58"], "moved_with_spin": false, "rise_in_the_cell's_pressure_from_start_to_top_GPa": -0.42, "estimated_change_at_a_relaxed_volume_eV": {"barrier": 0.02}}, "notes_on_the_results": {"doubts": ["The motion across the top is chiefly that of other atoms, so the barrier of the hopping atom's own step may differ.", "The end lies under 0.05 eV below the top, on the band or in the single points, so the guest may fall straight back.", "At the start, a host atom lies over 1 Å from its place in the hop of the host's own atom.", "At the end, the guest lies over 1 Å from its place in the hop of the host's own atom."]}}, {"hop": 4, "cell": 3, "between_sites_of": "W", "left_the_site": "With no vacancy beside it, the guest slid 1.5 Å off the site.", "doubts": ["At the start, the guest lies over 1 Å from its place in the hop of the host's own atom.", "Some of these results are doubtful; see the notes after them."], "substitution_energy_eV": {"r²SCAN": 4.15, "PBEsol": 3.63, "RPBE": 3.75}, "activation_over_the_host's_own_atom_eV": {"r²SCAN": -2.96, "PBEsol": -2.63, "RPBE": -2.75}, "barrier_of_the_host's_own_atom_eV": {"r²SCAN": 2.56, "PBEsol": 2.48, "RPBE": 2.4}, "vacancy's_formation_energy_with_no_guest_eV": {"r²SCAN": 1.39, "PBEsol": 1.53, "RPBE": 1.28}, "in_r²SCAN": {"with_no_vacancy": {"distance_from_the_site_Å": 1.5, "neighbours": {"Si": {"count": 4, "shortest_Å": 2.6, "mean_Å": 2.82}, "W": {"count": 3, "shortest_Å": 2.76, "mean_Å": 2.9}}, "charge_e": 0.1, "volume_Å³": 21.7, "moment_μB": 0.0}, "at_the_start": {"neighbours": {"Si": {"count": 3, "shortest_Å": 2.61, "mean_Å": 2.7}, "W": {"count": 2, "shortest_Å": 2.83, "mean_Å": 3.01}}, "charge_e": 0.13, "volume_Å³": 23.5, "moment_μB": 0.0, "atoms_near": "Si -1.75 -0.30 1.91; Si 0.06 2.42 -1.06; W -0.24 -1.77 -2.20; Si 1.78 -0.02 2.23; Si 1.12 -2.90 -0.41; W -3.03 1.01 -0.06; Si 2.67 1.00 -1.51; Si -0.09 0.64 -3.16; Si -2.77 -1.27 -1.25; Si 2.20 -1.21 -2.24; Si -2.20 1.26 -2.40; Si 2.98 -1.74 0.77"}, "at_the_top": {"neighbours": {"Si": {"count": 4, "shortest_Å": 2.73, "mean_Å": 2.82}, "W": {"count": 2, "shortest_Å": 2.93, "mean_Å": 2.97}}, "charge_e": 0.3, "volume_Å³": 22.6, "moment_μB": 0.0}, "moving_most_across_the_top": "Si, 5.2 Å from the guest", "at_the_end": {"neighbours": {"Si": {"count": 4, "shortest_Å": 2.74, "mean_Å": 2.84}, "W": {"count": 2, "shortest_Å": 2.92, "mean_Å": 2.96}}, "charge_e": 0.31, "volume_Å³": 22.7, "moment_μB": 0.0}, "jump_Å": 2.21, "neighbours_left_behind": 3, "other_atoms_that_moved_over_1_Å": ["Si 2.6", "Si 1.6", "Si 1.0"], "band": [[0.0, 0.0], [0.1, 0.09], [0.0, 0.09], [0.2, 0.24], [0.9, 0.51], [1.3, 0.4], [1.7, 0.11], [1.7, 0.56], [1.8, 0.93], [2.1, 0.95], [2.2, 0.95]], "other_bands'_tops_eV": ["0.95 (to no well)"], "moved_with_spin": false, "rise_in_the_cell's_pressure_from_start_to_top_GPa": 0.82, "estimated_change_at_a_relaxed_volume_eV": {"barrier": -0.05}}, "notes_on_the_results": {"doubts": ["The end lies under 0.05 eV below the top, on the band or in the single points, so the guest may fall straight back.", "At the end, the guest lies over 1 Å from its place in the hop of the host's own atom."]}}], "run_times": ["r²SCAN relaxations and elastic bands in our DFT code, for a hop into a vacancy, 4 runs (107 atoms): 31 to 55 s each on one H200.", "searches for lower electronic states, and single points in r²SCAN, PBEsol and RPBE, in our DFT code, 6 runs (107 to 108 atoms): 21 to 77 s each on one H200.", "a search for paths on the learned potential PET-MAD-S 1.6, 4 runs (107 atoms): 593 to 660 s each on 4 vCPUs (AMD EPYC).", "r²SCAN relaxations and elastic bands in our DFT code, for a hop into a vacancy, 4 runs (107 atoms): 47 to 84 s each on one H100.", "searches for lower electronic states, and single points in r²SCAN, PBEsol and RPBE, in our DFT code, 9 runs (107 to 108 atoms): 25 to 71 s each on one H100.", "r²SCAN relaxations in our DFT code, of a guest on the host's site, 4 runs (108 atoms): 177 to 257 s each on 8 vCPUs (AMD EPYC 9755, Intel Xeon 6975P-C).", "r²SCAN relaxation of an element's crystal in our DFT code, 2 runs (1 to 2 atoms): 9 to 18 s each on 8 vCPUs (AMD EPYC).", "PBEsol relaxation of an element's crystal in our DFT code, 2 runs (1 to 2 atoms): 7 to 12 s each on 8 vCPUs (AMD EPYC).", "RPBE relaxation of an element's crystal in our DFT code, 2 runs (1 to 2 atoms): 8 to 13 s each on 8 vCPUs (AMD EPYC)."]}